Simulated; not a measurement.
{"material": "amorphous SiO₂/largely crystalline HfO₂ with an oxide layer of 50% Sn and 50% Sr", "family": "dipole layers between amorphous silica and largely crystalline hafnia", "design": {"dopant": "Sr", "codopant": "Sn", "share": 50}, "added_cations_1e14_per_cm2": {"Sn": 3.63, "Sr": 3.63}, "method": "Learned potentials made this structure. NEP89 quenched the two films, and PET-MAD relaxed them, and then, with every mass set to 25 u, melted the middle of the stack at 5000 K, held it at 3200 K for 4.5 ps, cooled it to 1400 K in 9 ps and then to 100 K, and relaxed it. r²SCAN at 500 eV (PAW, Γ point, dipole correction) then relaxed it for up to 12 steps, towards 0.12 eV/Å. Atoms tagged 0 stayed where the potentials put them, and those tagged 2 moved as one body. The undoped stacks' and crystalline oxides' values were calculated beforehand in the DFT code, with the same PAW files. A threshold shift is the vacuum step of a blank, which is the same stack with a layer of HfO₂, less this stack's.", "check_against_measurements": "This method missed its check: for six elements, differences between mean shifts were 0.32 V off, where 0.25 was allowed and predicting no change gives 0.44. That supports a large change's direction, and not its size. The other quantities are unchecked. No measured shift was compared for Sn. Measured with Sr alone, in other stacks: the most negative of five caps of unknown dose (Kirsch et al., Applied Physics Letters, 2008), whose shifts were 0.25 to 0.6 V in size (Sivasubramani et al., VLSI Symposium 2007).", "limits": "There is no silicon channel, gate metal or fixed charge, and the layer was put at the interface by hand. The potentials have no explicit long-range electrostatics. PET-MAD's energies favour large dipoles more than r²SCAN's do, so it probably exaggerates differences between layers. The slab's free faces can set its gap. The melt's height is fixed by an assumed volume for each oxide, which the added thickness mostly repeats.", "note": "This is one small glass. Its step scatters from glass to glass by 0.6 to 1.2 V, depending on the layer, so only the mean of many is a prediction. A state's shares are as the DFT code divides it among the atoms, and another division would give other shares.", "zero_of_the_shifts": "The blank only adds HfO₂ to HfO₂, which should shift nothing, yet its vacuum step lies 0.26 ± 0.05 V from that of the stack with no layer, for an unknown cause. So the zero of these shifts is unsure by about that much, and those from the blank were mostly more negative than the measured ones.", "threshold_shift_of_all_cells_V": {"mean": -0.624, "standard_error": 0.077, "cells": 123, "mean_from_the_stack_with_no_layer": -0.378}, "r2SCAN": {"vacuum_step_hafnia_less_silica_eV": -1.608, "slab_gap_eV": 2.858, "highest_filled_state_shares": {"Si": 0.01, "O": 0.96, "Hf": 0.01, "Sr": 0.01, "Sn": 0.01}, "lowest_empty_state_shares": {"Si": 0.02, "O": 0.58, "Hf": 0.02, "Sr": 0.05, "Sn": 0.34}, "threshold_shift_V": -0.175, "largest_force_left_eV_per_angstrom": 0.104, "dopants": {"Sn": {"effective_coordination_number": 4.61, "oxygen_bond_angstrom": 1.996, "share_of_its_oxygens_on_Si": 0.35, "share_of_its_oxygens_on_Hf": 0.47}, "Sr": {"effective_coordination_number": 4.89, "oxygen_bond_angstrom": 2.553, "share_of_its_oxygens_on_Si": 0.44, "share_of_its_oxygens_on_Hf": 0.5}}, "Si_O_Si_bridges": 40, "oxygens_on_one_Si": 16, "O_O_bonds": 0}, "structure_from_the_learned_potentials": {"cell_angstrom": [10.5, 10.5, 29.0], "elements": "Si Si Si O O Si O Si O O O O O Si O Si O Si O O O Si O O Si O O O O O Si Si Si O Si Si O Si O O O O Si O Si O O O O O Si Si O O O Si Si O O O Si O O Si O O O O O O O O O O Hf O Hf Hf Hf O O Hf O O O O O O Hf Hf O Hf Hf O O Hf Hf O O Hf Hf Hf O O O Hf O Hf O Hf Hf O O O O O Hf O O Hf O O O O O O O O O O Hf O O O O O Hf O O Hf O O O Hf Sr Sr Sr Sn O O O Sn O O Sr Sn O O O O O O Sn O", "tags": "01111111100001010101110111110010001100111110011111000000000100001001011121112222112112211221212212122121211122121112112211112121121122212122222111111111111111111111", "positions_angstrom": [[6.223, 4.49, 6.392], [6.391, 4.364, 9.482], [8.596, 2.758, 10.481], [5.566, 3.328, 10.442], [1.01, 8.61, 13.177], [2.166, 5.297, 9.938], [0.935, 5.088, 8.94], [10.282, 8.049, 12.223], [3.22, 4.049, 9.686], [4.187, 0.811, 5.742], [7.568, 8.087, 5.844], [6.368, 3.982, 7.92], [7.666, 4.291, 5.644], [3.907, 8.811, 11.655], [9.73, 7.758, 7.325], [3.984, 2.894, 10.561], [4.166, 2.169, 7.936], [0.38, 3.667, 15.19], [9.373, 4.705, 7.579], [1.777, 5.216, 11.482], [3.606, 2.976, 12.12], [9.569, 9.311, 15.818], [4.89, 8.663, 6.197], [9.387, 6.993, 12.973], [7.757, 9.007, 11.545], [5.809, 5.833, 9.759], [7.533, 7.658, 10.653], [7.056, 10.217, 10.687], [3.679, 10.112, 8.035], [10.27, 10.38, 7.052], [7.488, 0.181, 9.184], [9.988, 9.17, 8.066], [6.169, 7.696, 6.652], [6.127, 0.39, 8.217], [6.17, 7.402, 9.813], [2.177, 7.664, 13.848], [9.416, 6.224, 5.295], [9.2, 7.764, 5.79], [10.084, 3.17, 9.987], [2.584, 6.851, 9.531], [6.983, 5.77, 14.096], [0.442, 7.605, 10.805], [1.658, 8.166, 9.887], [8.571, 9.499, 8.743], [10.389, 3.931, 8.591], [4.993, 8.169, 10.63], [8.129, 1.651, 9.352], [7.833, 4.183, 10.166], [2.601, 9.169, 10.763], [10.174, 2.273, 15.53], [9.216, 4.729, 5.949], [3.746, 9.859, 6.415], [6.428, 7.874, 8.276], [5.076, 3.48, 5.787], [2.205, 9.547, 5.875], [0.645, 10.102, 5.719], [0.906, 2.618, 6.05], [0.977, 9.071, 8.686], [0.717, 1.18, 5.247], [1.565, 3.225, 14.1], [3.995, 2.358, 6.316], [5.842, 6.102, 6.354], [2.51, 2.918, 5.924], [4.596, 0.791, 8.698], [4.106, 1.28, 10.173], [0.59, 2.769, 7.67], [10.373, 3.712, 5.373], [9.785, 4.489, 14.29], [10.183, 8.895, 5.024], [4.441, 10.084, 12.494], [2.851, 3.73, 18.236], [9.247, 10.251, 14.603], [9.786, 4.719, 22.154], [7.861, 3.342, 19.959], [8.838, 6.094, 14.758], [4.625, 5.375, 16.317], [1.037, 0.584, 22.447], [6.286, 8.492, 23.544], [2.782, 3.246, 23.546], [6.286, 9.966, 22.155], [6.277, 3.43, 17.906], [9.745, 2.47, 19.913], [6.285, 1.994, 21.961], [10.115, 9.207, 19.374], [2.61, 6.344, 18.064], [4.534, 1.949, 23.919], [1.036, 1.954, 23.919], [4.661, 3.367, 19.889], [6.222, 2.085, 19.764], [9.786, 3.248, 23.546], [2.787, 9.969, 22.16], [9.717, 7.321, 19.835], [6.283, 3.244, 23.546], [8.144, 6.021, 20.2], [1.036, 7.202, 23.92], [9.789, 8.497, 23.548], [1.285, 7.672, 16.876], [2.786, 1.996, 21.961], [9.719, 3.992, 18.491], [4.536, 0.582, 22.446], [4.533, 5.83, 22.44], [8.27, 10.149, 18.792], [6.289, 7.242, 21.957], [4.397, 6.003, 20.242], [8.032, 1.949, 23.917], [0.979, 0.034, 18.494], [8.25, 5.443, 16.563], [2.903, 2.281, 19.806], [8.037, 7.199, 23.913], [1.035, 5.835, 22.443], [6.169, 7.274, 19.9], [1.032, 4.396, 23.973], [4.494, 5.118, 13.472], [1.094, 3.404, 19.992], [1.06, 0.874, 20.333], [4.534, 4.39, 23.967], [1.103, 4.793, 18.39], [1.058, 6.302, 20.3], [9.792, 1.998, 21.963], [2.786, 8.494, 23.546], [4.525, 0.87, 20.286], [10.427, 6.662, 18.087], [0.483, 9.634, 16.664], [8.078, 0.87, 20.4], [8.034, 4.392, 23.969], [6.587, 0.697, 18.25], [9.788, 9.969, 22.159], [0.934, 4.604, 16.398], [9.956, 7.713, 15.615], [6.285, 4.716, 22.154], [2.915, 7.359, 19.796], [9.712, 1.158, 18.326], [4.537, 7.197, 23.913], [2.784, 7.246, 21.959], [9.796, 7.248, 21.96], [2.653, 1.056, 18.19], [8.034, 5.831, 22.442], [7.742, 8.446, 19.634], [2.783, 4.718, 22.158], [8.036, 0.58, 22.446], [4.538, 9.639, 23.971], [8.034, 9.641, 23.972], [1.038, 9.644, 23.976], [4.625, 4.708, 18.171], [7.993, 1.624, 16.147], [10.376, 1.244, 13.231], [4.476, 10.066, 17.749], [7.849, 4.748, 18.358], [4.639, 8.449, 19.468], [8.345, 9.535, 16.871], [2.5, 8.165, 15.361], [5.765, 9.879, 13.952], [3.491, 7.743, 12.85], [6.149, 1.161, 14.583], [6.23, 3.342, 12.968], [5.261, 6.405, 14.801], [8.462, 2.31, 11.996], [6.239, 6.046, 18.396], [2.116, 8.776, 18.454], [9.345, 9.351, 11.774], [5.355, 8.393, 15.249], [1.788, 6.125, 14.052], [2.632, 4.548, 13.107], [7.052, 8.819, 12.967]]}, "structure_after_r2SCAN": {"cell_angstrom": [10.5, 10.5, 29.0], "elements": "Si Si Si O O Si O Si O O O O O Si O Si O Si O O O Si O O Si O O O O O Si Si Si O Si Si O Si O O O O Si O Si O O O O O Si Si O O O Si Si O O O Si O O Si O O O O O O O O O O Hf O Hf Hf Hf O O Hf O O O O O O Hf Hf O Hf Hf O O Hf Hf O O Hf Hf Hf O O O Hf O Hf O Hf Hf O O O O O Hf O O Hf O O O O O O O O O O Hf O O O O O Hf O O Hf O O O Hf Sr Sr Sr Sn O O O Sn O O Sr Sn O O O O O O Sn O", "tags": "01111111100001010101110111110010001100111110011111000000000100001001011121112222112112211221212212122121211122121112112211112121121122212122222111111111111111111111", "positions_angstrom": [[6.223, 4.49, 6.392], [6.378, 4.355, 9.483], [8.588, 2.754, 10.473], [5.55, 3.313, 10.43], [0.999, 8.565, 13.145], [2.176, 5.295, 9.909], [0.937, 5.086, 8.923], [10.279, 8.006, 12.185], [3.218, 4.042, 9.657], [4.187, 0.811, 5.742], [7.568, 8.087, 5.844], [6.368, 3.982, 7.92], [7.666, 4.291, 5.644], [3.898, 8.781, 11.636], [9.73, 7.758, 7.325], [3.968, 2.883, 10.539], [4.166, 2.169, 7.936], [0.335, 3.619, 15.13], [9.373, 4.705, 7.579], [1.784, 5.223, 11.453], [3.569, 2.956, 12.09], [9.514, 9.283, 15.772], [4.89, 8.663, 6.197], [9.383, 6.942, 12.922], [7.757, 8.979, 11.519], [5.787, 5.82, 9.76], [7.527, 7.629, 10.636], [7.054, 10.197, 10.676], [3.679, 10.112, 8.035], [10.27, 10.38, 7.052], [7.486, 0.176, 9.179], [9.988, 9.17, 8.066], [6.169, 7.696, 6.652], [6.127, 0.39, 8.217], [6.161, 7.384, 9.801], [2.167, 7.63, 13.819], [9.416, 6.224, 5.295], [9.2, 7.764, 5.79], [10.077, 3.172, 9.986], [2.595, 6.845, 9.493], [6.953, 5.725, 14.044], [0.444, 7.578, 10.768], [1.662, 8.149, 9.865], [8.571, 9.499, 8.743], [10.389, 3.931, 8.591], [4.985, 8.156, 10.608], [8.131, 1.644, 9.346], [7.817, 4.174, 10.17], [2.594, 9.15, 10.751], [10.155, 2.214, 15.466], [9.216, 4.729, 5.949], [3.746, 9.859, 6.415], [6.428, 7.874, 8.276], [5.076, 3.48, 5.787], [2.205, 9.547, 5.875], [0.645, 10.102, 5.719], [0.906, 2.618, 6.05], [0.977, 9.071, 8.686], [0.717, 1.18, 5.247], [1.529, 3.2, 14.052], [3.995, 2.358, 6.316], [5.842, 6.102, 6.354], [2.51, 2.918, 5.924], [4.596, 0.791, 8.698], [4.097, 1.267, 10.168], [0.59, 2.769, 7.67], [10.373, 3.712, 5.373], [9.727, 4.437, 14.244], [10.183, 8.895, 5.024], [4.429, 10.048, 12.486], [2.808, 3.733, 18.179], [9.189, 10.221, 14.554], [9.737, 4.758, 22.093], [7.808, 3.355, 19.897], [8.808, 6.06, 14.701], [4.58, 5.386, 16.279], [0.988, 0.623, 22.386], [6.237, 8.531, 23.483], [2.733, 3.284, 23.486], [6.237, 10.005, 22.094], [6.225, 3.427, 17.851], [9.688, 2.465, 19.849], [6.237, 2.032, 21.901], [10.07, 9.208, 19.322], [2.557, 6.339, 18.013], [4.485, 1.988, 23.858], [0.987, 1.993, 23.859], [4.611, 3.381, 19.832], [6.171, 2.094, 19.7], [9.737, 3.286, 23.486], [2.738, 10.008, 22.1], [9.669, 7.326, 19.778], [6.234, 3.283, 23.485], [8.096, 6.032, 20.143], [0.987, 7.241, 23.859], [9.74, 8.535, 23.488], [1.241, 7.663, 16.829], [2.737, 2.035, 21.9], [9.662, 3.99, 18.442], [4.487, 0.621, 22.385], [4.485, 5.869, 22.379], [8.215, 10.145, 18.743], [6.24, 7.281, 21.896], [4.35, 6.025, 20.18], [7.983, 1.988, 23.857], [0.928, 0.034, 18.434], [8.207, 5.422, 16.507], [2.85, 2.286, 19.742], [7.988, 7.238, 23.852], [0.986, 5.874, 22.383], [6.118, 7.291, 19.836], [0.983, 4.435, 23.912], [4.474, 5.063, 13.448], [1.039, 3.4, 19.924], [1.014, 0.875, 20.268], [4.486, 4.429, 23.907], [1.05, 4.776, 18.326], [1.015, 6.32, 20.247], [9.743, 2.037, 21.902], [2.738, 8.533, 23.486], [4.476, 0.89, 20.23], [10.386, 6.658, 18.034], [0.423, 9.614, 16.613], [8.032, 0.887, 20.336], [7.985, 4.43, 23.908], [6.533, 0.687, 18.198], [9.739, 10.008, 22.099], [0.867, 4.56, 16.346], [9.903, 7.687, 15.569], [6.236, 4.755, 22.094], [2.864, 7.372, 19.732], [9.658, 1.153, 18.261], [4.488, 7.236, 23.852], [2.736, 7.284, 21.899], [9.748, 7.287, 21.9], [2.602, 1.056, 18.13], [7.986, 5.87, 22.381], [7.7, 8.449, 19.589], [2.734, 4.757, 22.097], [7.987, 0.619, 22.386], [4.489, 9.678, 23.91], [7.986, 9.68, 23.911], [0.989, 9.683, 23.916], [4.573, 4.716, 18.135], [7.963, 1.601, 16.106], [10.362, 1.181, 13.176], [4.419, 10.06, 17.641], [7.798, 4.749, 18.302], [4.593, 8.451, 19.378], [8.292, 9.512, 16.827], [2.477, 8.162, 15.326], [5.764, 9.836, 13.924], [3.481, 7.698, 12.818], [6.125, 1.114, 14.559], [6.23, 3.306, 12.956], [5.233, 6.364, 14.749], [8.444, 2.29, 11.983], [6.204, 6.052, 18.34], [2.081, 8.788, 18.393], [9.345, 9.313, 11.747], [5.354, 8.346, 15.206], [1.783, 6.094, 14.042], [2.608, 4.52, 13.073], [7.056, 8.79, 12.944]]}, "run_times": ["melt and quench of 2 cells with the learned potential PET-MAD, 64 runs (164 atoms): 2,154 to 6,388 s each on 4 vCPUs (AMD EPYC, Intel Xeon).", "r²SCAN relaxation, 127 runs (164 atoms): 113 to 1,072 s each on 16 vCPUs (AMD EPYC, Intel Xeon).", "HSE06 single point, 3 runs (164 atoms): 432 to 1,224 s each on 16 vCPUs (AMD EPYC, Intel Xeon)."]}